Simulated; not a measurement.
{"formula": "Rb2PbZr3O8", "space_group": "R3m", "property": "relaxed structure and formation energy", "method": {"name": "r²SCAN", "program": "our DFT code", "known_error": "On oxides and halides in our tests, it missed measured formation enthalpies by 0.07 eV per atom and volumes by 1% on average. Its competing phases and elements may have used any of our builds. Put on one zero, their energies agreed within 0.13 meV per atom in nine of ten, but about one magnetic run in fifty ended in another state."}, "notes": ["A learned potential took the relaxation's first steps, and DFT finished it. No distortion of lower symmetry was looked for, except any that an order of spins or orbitals brings, so the crystal may be unstable against one.", "The values with spin–orbit coupling rest on a further run, with no atom moved. All the others leave it out. In our tests on six compounds, our DFT code and VASP differed by 0.01 eV per atom on average in the coupling's effect on the formation energy.", "The hull is built from a list of measured and predicted phases of these elements, in the same method. Most of those were relaxed by a learned potential and then loosely by DFT, which in a few left the potential's cell as it was.", "In our tests the cohesive energies of 22 transition metals missed by 0.4 eV per atom on average, and a compound carries its elements' errors in proportion.", "Without spin–orbit coupling, which lowers free atoms of Tl, Pb, Bi and Po, the cohesive energy is too high.", "A label such as Rb1 counts that element's sites, in the structure's order.", "The formation energy is relative to bcc Rb, fcc Pb, ω-Zr (lower in r²SCAN than its usual form) and O₂ molecules.", "Our list of phases has no other structure of this formula, so none was compared.", "The gap in r²SCAN is typically 20 to 30% too narrow, by our tests.", "With spin–orbit coupling a gap in r²SCAN is usually too narrow, so it needn't be nearer the real one than the gap without."], "structure": {"cell": {"a": 6.508, "c": 20.441}, "sites": [["Rb", "3a", 0, 0, 0], ["Rb", "3a", 0, 0, 0.3654], ["Pb", "3a", 0, 0, 0.6029], ["Zr", "9b", 0.1696, 0.8304, 0.8308], ["O", "3a", 0, 0, 0.2206], ["O", "3a", 0, 0, 0.7841], ["O", "9b", 0.1469, 0.8531, 0.1142], ["O", "9b", 0.1766, 0.8234, 0.5541]], "relaxed_in": "r²SCAN", "before_relaxation": {"source": "a calculated one from the Alexandria database", "space_group": "R3m", "cell": {"a": 6.595, "c": 20.638}, "sites": [["Rb", "3a", 0, 0, 0], ["Rb", "3a", 0, 0, 0.3669], ["Pb", "3a", 0, 0, 0.6021], ["Zr", "9b", 0.1697, 0.8303, 0.831], ["O", "3a", 0, 0, 0.2211], ["O", "3a", 0, 0, 0.7838], ["O", "9b", 0.1469, 0.8531, 0.1141], ["O", "9b", 0.1774, 0.8226, 0.5545]]}}, "values": {"formation_energy_eV_per_atom": -2.883, "energy_above_hull_meV_per_atom": 61, "cohesive_energy_eV_per_atom": 6.03, "band_gap_eV": 4.14, "gap_is_direct": false, "least_direct_gap_eV": 4.18, "density_g_per_cm3": 5.18, "volume_Å3_per_atom": 17.85, "magnetic_order": "none", "formation_energy_with_spin_orbit_eV_per_atom": -2.867, "band_gap_with_spin_orbit_eV": 3.94, "least_direct_gap_with_spin_orbit_eV": 3.96, "dimensions_of_bonding": 3, "is_polar": true, "nearest_neighbours_Å": {"Zr–O": 2.03, "Pb–O": 2.23, "Rb–O": 2.69}, "neighbours": {"Rb1": "6 O (3 at 2.86 and 3 at 2.90 Å)", "Rb2": "4 O (3 at 2.69 and 1 at 2.96 Å) [RbO₄, with angles of 85 and 129°]", "Pb": "3 O at 2.23 Å [PbO₃ trigonal pyramid]", "Zr": "6 O (2 at 2.03, 1 at 2.14 and 3 at 2.18 Å) [ZrO₆ octahedron, angles 79 to 103°]", "O1": "3 Zr at 2.18 Å and 1 Rb at 2.96 Å", "O2": "3 Zr at 2.14 Å", "O3": "2 Zr at 2.03 Å (104° apart) and 2 Rb at 2.69 and 2.86 Å", "O4": "2 Zr at 2.18 Å, 1 Pb at 2.23 Å and 1 Rb at 2.90 Å"}, "shortest_distances_of_other_pairs_Å": {"Zr–Zr": 3.2, "Rb–Rb": 3.81, "Rb–Zr": 3.83, "Pb–Zr": 3.9, "Rb–Pb": 3.98}, "lowest_mixture_of_other_formulas": [{"formula": "Rb4Zr5O12", "space_group": "P-3m1", "share_of_atoms": 0.75, "formation_energy_eV_per_atom": -3.152, "structure_is_by_analogy": true}, {"formula": "PbO", "space_group": "P4/nmm", "share_of_atoms": 0.143, "formation_energy_eV_per_atom": -1.248, "structure_is_from": "the Materials Project"}, {"formula": "ZrO2", "space_group": "P2_1/c", "share_of_atoms": 0.107, "formation_energy_eV_per_atom": -3.742, "structure_is_from": "the Materials Project"}], "energy_above_that_mixture_meV_per_atom": 61}, "notes_on_the_results": {"notes": ["Through its 3 O, Pb shares corners with 6 Zr. Through its 6 O, Zr shares edges with 4 Zr, and corners with 2 Pb. That count leaves out Rb.", "No moments survive from a start with parallel spins.", "The band gap is indirect, from a point near k = (0, 0.19, 1.47) to Γ. The least direct gap lies at the zone-boundary point k = (0, 0, 1.5). Here k is in the reciprocal axes of the conventional cell."]}, "run_times": {"relaxation_and_ground_state": ["The learned potential PET-MAD, first guess at the structure, which DFT may not use (14 atoms): 11 s on 4 vCPUs (Intel Xeon).", "Our DFT code, r²SCAN single point, 3 runs (14 atoms): from 9 s (25 k-points) to 26 s (196 k-points) on 4 vCPUs (Intel Xeon), summing to 58 s.", "Our DFT code, r²SCAN relaxation (14 atoms, 50 k-points, 6 steps): 18 s on 4 vCPUs (Intel Xeon).", "Our DFT code, r²SCAN single point with band energies, 3 runs (14 atoms, 50 k-points): from 21 s (bands at 24 k-points) to 37 s (bands at 49 k-points) on 4 vCPUs (Intel Xeon), summing to 80 s.", "Our DFT code, r²SCAN+SOC single point with band energies, 2 runs (14 atoms, 25 k-points): 9 s (bands at 9 k-points) and 21 s (with a search for the band edges over many further k-points) on 16 vCPUs (Intel Xeon).", "Together these used 19 vCPU-minutes."]}}